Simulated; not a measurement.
{"formula": "Nb2Se3S", "space_group": "P-3m1", "property": "band gap", "method": {"name": "HSE06, without phonons or spin–orbit coupling", "program": "dft", "known_error": "In our tests HSE06 closed several narrow gaps, of up to 0.3 eV, and an optical one of 0.75 eV. A zero can also be false where the real crystal has a lower symmetry."}, "notes": ["The calculation keeps the crystal's symmetry, so it could miss a gap that needs orbitals or charges to order, or atoms to pair."], "values": {"band_gap_eV": 0.0}, "structure": {"cell": {"a": 6.913, "c": 6.22}, "sites": [["Nb", "1a", 0, 0, 0], ["Nb", "3e", 0.5, 0, 0], ["Se", "6i", 0.1669, 0.8331, 0.2682], ["S", "2d", "1/3", "2/3", 0.7639]], "relaxed_in": "r²SCAN+rVV10", "starting_structure": "a calculated one from the Alexandria database"}, "ground_state": {"method": "r²SCAN+rVV10", "program": "dft", "energy_above_hull_meV_per_atom": 50, "band_gap_eV": 0.0, "magnetic_order": "none"}, "notes_on_the_results": {"notes": ["The remaining notes are on the crystal's structure and ground state.", "Another structure of this formula, one from OQMD in space group P3m1, lies 43 meV per atom below the crystal."]}, "run_times": {"this_property": ["HSE06 single point with band energies (12 atoms, 80 k-points, bands at 6 k-points): 62 s on 16 vCPUs (Intel Xeon).", "HSE06 single point (12 atoms, 80 k-points): 43 s on 16 vCPUs (Intel Xeon).", "Together these used 28 vCPU-minutes."]}}